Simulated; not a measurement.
{"formula": "LiTl3Mo2O8", "space_group": "P6_3mc", "property": "band gap", "method": {"name": "HSE06, without phonons or spin–orbit coupling, but for the values that name the coupling", "program": "dft"}, "notes": ["HSE06's band edges were sought on its k-mesh, at points where the ground state's bands lie at or near their edges, and where its own levels pointed to a narrower gap. So a place that symmetry doesn't fix is usually taken from those bands, and is only rough.", "The change that spin–orbit coupling makes to the gap is from HSE06 made self-consistent with it.", "Coordinates of k are in the reciprocal axes of the conventional cell."], "structure": {"cell": {"a": 6.007, "c": 15.779}, "sites": [["Li", "2b", "1/3", "2/3", 0], ["Tl", "2a", 0, 0, 0.1021], ["Tl", "2a", 0, 0, 0.3575], ["Tl", "2b", "1/3", "2/3", 0.199], ["Mo", "2b", "1/3", "2/3", 0.5023], ["Mo", "2b", "1/3", "2/3", 0.7724], ["O", "2b", "1/3", "2/3", 0.391], ["O", "2b", "1/3", "2/3", 0.8824], ["O", "6c", 0.1711, 0.8289, 0.7366], ["O", "6c", 0.4932, 0.5068, 0.5421]], "relaxed_in": "r²SCAN", "starting_structure": "a measured one from the Crystallography Open Database"}, "values": {"band_gap_eV": 4.7, "gap_type": "indirect", "valence_top_at": "M", "conduction_bottom_at": "near k = (0.24, 0, 0)", "least_direct_gap_eV": 4.77, "least_direct_gap_at": "M", "band_gap_with_spin_orbit_eV": 4.52, "least_direct_gap_with_spin_orbit_eV": 4.59}, "ground_state": {"method": "r²SCAN", "program": "dft", "energy_above_hull_meV_per_atom": 0, "band_gap_eV": 3.97, "band_gap_with_spin_orbit_eV": 3.82, "magnetic_order": "none"}, "notes_on_the_results": {"on_the_method": {"known_error": "In our tests on 35 oxides of early transition metals to which it gave over 4 eV, HSE06's gap was always wider than the measured one, mostly an edge of absorption, by 1.0 eV on average."}}, "run_times": {"this_property": ["HSE06 single point with band energies, 2 runs (28 atoms, 18 k-points): 47 s (bands at 2 k-points) and 3.9 min (bands at 6 k-points) on 16 vCPUs (AMD EPYC).", "HSE06+SOC single point with band energies (28 atoms, 18 k-points, bands at 2 k-points): 10 min on 16 vCPUs (Intel Xeon).", "Together these used 4.0 vCPU-hours."]}}